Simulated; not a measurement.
{"formula": "Ce3CuGeS7", "space_group": "P6_3", "property": "magnetic ground state among collinear orders", "method": {"name": "r²SCAN", "program": "dft", "known_error": "On compounds of Ce, Yb and the actinides in our tests, it told rightly whether a magnet has a net moment or is an antiferromagnet in 29 of 41, and gave moments to 30 of 43 that have no magnetic order."}, "notes": ["The moments are spins alone, and a site's is that within a sphere whose radius is about 0.4 of its atom's shortest bond.", "r²SCAN leaves the 4f electron of trivalent Ce at the Fermi level, which can make an insulator a metal. A partly filled 4f shell has several states in r²SCAN, and a calculation can end in one that is up to 0.1 eV per atom above the lowest.", "The moment on Ce is the spin alone, without the orbital moment, which opposes the spin and is usually larger."], "caution": "Some of these results are doubtful; see the notes after them.", "values": {"magnetic_order": "ferromagnetic", "kind_of_order_is_decided_in_this_method": false, "net_moment_μB_per_formula_unit": 3.0, "magnetisation_T": 0.13, "site_moments_μB": {"Ce": 0.99}}, "structure": {"cell": {"a": 10.253, "c": 5.893}, "sites": [["Ce", "6c", 0.1285, 0.3569, 0], ["Cu", "2a", 0, 0, 0.032], ["Ge", "2b", "1/3", "2/3", 0.4169], ["S", "2b", "1/3", "2/3", 0.7883], ["S", "6c", 0.0896, 0.249, 0.5203], ["S", "6c", 0.1057, 0.5836, 0.2678]], "relaxed_in": "r²SCAN", "starting_structure": "a calculated one from the Materials Project"}, "ground_state": {"method": "r²SCAN", "program": "dft", "energy_above_hull_meV_per_atom": 0}, "notes_on_the_results": {"notes": ["By their coarse meshes of k-points, the list's energies can be several meV off.", "The magnetic order is undecided, since the runs disagree on how the lowest states rank. One of them has a net moment of 2.0 μB per formula unit, and the values are for another. The pairs that S bridges at over 140° are Ce–S–Ce at 5.56 to 5.89 Å (141 to 154°).", "This is the lowest state found from 15 collinear starts. The list's distances and energies, per Ce, are from rougher runs with fewer k-points, on the structure relaxed from parallel spins. With the full k-points, and relaxed only where that promised a gain, the best other state lies 0.2 meV per Ce higher. The list leaves out further states, from −4.1 up.", "Beside the open 4f shell of trivalent Ce, the gap in r²SCAN usually opens at the 4f levels, and one of this size was typically a third of HSE06's in our tests."]}}